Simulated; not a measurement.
{"formula": "Yb(NH2)2", "space_group": "I4_1/amd", "property": "magnetic ground state among collinear orders", "method": {"name": "r²SCAN", "program": "dft", "known_error": "On compounds of Ce, Yb and the actinides in our tests, it told rightly whether a magnet has a net moment or is an antiferromagnet in 29 of 41, and gave moments to 30 of 43 that have no magnetic order."}, "notes": ["The moments are spins alone, and a site's is that within a sphere whose radius is about 0.4 of its atom's shortest bond.", "The values with spin–orbit coupling rest on a further run, with no atom moved and the spins started along c. All the others leave it out.", "r²SCAN binds trivalent Yb too weakly, by about 0.6 eV for each Yb atom beyond its usual error, and divalent YbCl₂ by 0.4, in our tests against measurement."], "caution": "Some of these results are doubtful; see the notes after them.", "structure": {"origin_choice": 2, "cell": {"a": 5.083, "c": 10.605}, "sites": [["Yb", "4a", 0, 0.75, 0.125], ["N", "8e", 0, 0.25, 0.1059], ["H", "16h", 0, 0.0908, 0.5845]], "relaxed_in": "r²SCAN", "starting_structure": "a measured one from the Crystallography Open Database"}, "values": {"magnetic_order": "ferromagnetic", "kind_of_order_is_decided_in_this_method": false, "net_moment_μB_per_formula_unit": 0.11, "magnetisation_T": 0.018, "site_moments_μB": {"Yb": 0.12}, "spin_polarisation_at_fermi_level_percent": -89, "with_spin_orbit": {"net_spin_moment_μB_per_formula_unit": 0.03}, "without_it_on_the_same_k_points": {"net_spin_moment_μB_per_formula_unit": 0.12}, "list_of_orders": [{"order": "parallel spins", "energy_meV_per_magnetic_atom": 0}, {"order": "no moments", "energy_meV_per_magnetic_atom": 5.0}]}, "ground_state": {"method": "r²SCAN", "program": "dft", "energy_above_hull_meV_per_atom": 15}, "notes_on_the_results": {"notes": ["By their coarse meshes of k-points, the list's energies can be several meV off.", "The polarisation is averaged over about 0.1 eV, and is negative since it favours the minority spin.", "The magnetic order is undecided, since no order with opposed spins was tried. The values are for parallel spins. The pairs that N bridges at over 140° are Yb–N–Yb at 5.08 Å (171°). DFT often gives a metal weak moments that the real one lacks, so this one's may not be real.", "This is the lowest state found from two collinear starts. The list's distances and energies, per Yb, are from rougher runs with fewer k-points, on the structure relaxed from parallel spins. With the two compared states relaxed and with the full k-points, the best other state lies 5.8 meV per Yb higher.", "r²SCAN puts ytterbium's filled 4f states too high, which often closes a gap, and then makes its magnetic order and spin polarisation unreliable. In that functional the crystal's electrons nearly fill whole bands, so the real one may well be a semiconductor.", "Spin–orbit coupling takes the ground state's density of states at the Fermi level from 0.40 to 0.63 per eV per atom. So large a change may come from a sharp peak, and is then unreliable.", "Its moment on Yb probably comes from its 4f states lying too high, since divalent Yb has none."]}}